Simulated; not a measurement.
{"formula": "AgSO3F", "space_group": "C2/m", "property": "spin–orbit splittings at the band edges", "method": {"name": "r²SCAN with spin–orbit coupling", "program": "dft", "known_error": "In our tests on 11 semiconductors with no atom heavier than tellurium, r²SCAN's split-off energies were typically 5% under the measured ones (in Carrier and Wei, arXiv:cond-mat/0403409), while its gaps are usually too narrow, and its spin splittings have had only one test against measurement (Sakano et al., arXiv:1205.3005)."}, "notes": ["The bands, and so the gap, were made self-consistent with spin–orbit coupling, with no atom moved.", "The crystal has an inversion, which with time reversal keeps every level twofold, so no band's spins are split.", "Coordinates of k are in the reciprocal axes of the conventional cell.", "The remaining notes are on the crystal's structure and ground state.", "r²SCAN+rVV10 puts Cu's and Ag's filled d levels too high, so such a compound's gap is typically 0.8 to 1.5 eV too narrow, and can close."], "values": {"r²SCAN_gap_without_the_coupling_eV": 3.22, "r²SCAN_gap_with_the_coupling_eV": 3.16, "valence_top_at": "near k = (0.17, 0, −0.5)", "conduction_bottom_at": "Γ", "valence_spin_splitting_meV": 0, "valence_spin_splitting_coefficient_α_eV_Å": 0, "conduction_spin_splitting_meV": 0, "conduction_spin_splitting_coefficient_α_eV_Å": 0}, "structure": {"cell": {"a": 9.237, "b": 7.799, "c": 4.599, "beta": 99.46}, "sites": [["Ag", "4g", 0, 0.2517, 0], ["S", "4i", 0.273, 0, 0.3669], ["O", "4i", 0.116, 0, 0.2631], ["O", "8j", 0.1532, 0.3425, 0.6859], ["F", "4i", 0.2843, 0, 0.7172]], "relaxed_in": "r²SCAN+rVV10", "starting_structure": "a calculated one from the Open Quantum Materials Database"}, "ground_state": {"method": "r²SCAN+rVV10", "program": "dft", "energy_above_hull_meV_per_atom": 20, "magnetic_order": "none"}, "notes_on_the_results": {"notes": ["Without the coupling, neither edge is a threefold level that lies clear of the other bands, so no split-off energy is given.", "The remaining notes are on the crystal's structure and ground state.", "The crystal lies 20 meV per atom above another structure of this formula, one from the Materials Project in space group P2_1."]}, "run_times": {"this_property": ["r²SCAN single point, 2 runs (12 atoms): 9 s (64 k-points) and 19 s (252 k-points) on 4 vCPUs (AMD EPYC).", "r²SCAN single point with band energies (12 atoms, 64 k-points, bands at 118 k-points): 8 s on 16 vCPUs (AMD EPYC).", "r²SCAN single point with band energies, 2 runs (12 atoms, 64 k-points): 10 s (bands at 21 k-points) and 10 s (bands at 15 k-points) on 4 vCPUs (AMD EPYC).", "r²SCAN+SOC single point with band energies (12 atoms, 64 k-points, with a search for the band edges over many further k-points): 11 s on 16 vCPUs (AMD EPYC).", "Together these used 8.3 vCPU-minutes."]}}